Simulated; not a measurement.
{"material": "amorphous SiO₂/largely crystalline HfO₂ with an oxide layer of 75% V and 25% Nb", "family": "dipole layers between amorphous silica and largely crystalline hafnia", "design": {"dopant": "V", "codopant": "Nb", "share": 25}, "added_cations_1e14_per_cm2": {"Nb": 1.81, "V": 5.44}, "method": "Learned potentials made this structure. NEP89 quenched the two films, and PET-MAD relaxed them, and then, with every mass set to 25 u, melted the middle of the stack at 5000 K, held it at 3200 K for 4.5 ps, cooled it to 1400 K in 9 ps and then to 100 K, and relaxed it. r²SCAN at 500 eV (PAW, Γ point, dipole correction) then relaxed it for up to 12 steps, towards 0.12 eV/Å. Atoms tagged 0 stayed where the potentials put them, and those tagged 2 moved as one body. The undoped stacks' and crystalline oxides' values were calculated beforehand in the DFT code, with the same PAW files. A threshold shift is the vacuum step of a blank, which is the same stack with a layer of HfO₂, less this stack's.", "check_against_measurements": "This method missed its check: for six elements, differences between mean shifts were 0.32 V off, where 0.25 was allowed and predicting no change gives 0.44. That supports a large change's direction, and not its size. The other quantities are unchecked. No measured shift was compared for Nb. No measured shift was compared for V.", "limits": "There is no silicon channel, gate metal or fixed charge, and the layer was put at the interface by hand. The potentials have no explicit long-range electrostatics. PET-MAD's energies favour large dipoles more than r²SCAN's do, so it probably exaggerates differences between layers. The slab's free faces can set its gap. The melt's height is fixed by an assumed volume for each oxide, which the added thickness mostly repeats.", "note": "This is one small glass. Its step scatters from glass to glass by 0.6 to 1.2 V, depending on the layer, so only the mean of many is a prediction. A state's shares are as the DFT code divides it among the atoms, and another division would give other shares.", "zero_of_the_shifts": "The blank only adds HfO₂ to HfO₂, which should shift nothing, yet its vacuum step lies 0.26 ± 0.05 V from that of the stack with no layer, for an unknown cause. So the zero of these shifts is unsure by about that much, and those from the blank were mostly more negative than the measured ones.", "threshold_shift_of_all_cells_V": {"mean": -0.271, "standard_error": 0.072, "cells": 125, "mean_from_the_stack_with_no_layer": -0.012}, "r2SCAN": {"vacuum_step_hafnia_less_silica_eV": -0.637, "slab_gap_eV": 2.518, "highest_filled_state_shares": {"Si": 0.01, "O": 0.94, "Hf": 0.04, "V": 0.02, "Nb": 0.0}, "lowest_empty_state_shares": {"Si": 0.02, "O": 0.24, "Hf": 0.0, "V": 0.73, "Nb": 0.0}, "threshold_shift_V": -0.964, "largest_force_left_eV_per_angstrom": 0.069, "dopants": {"Nb": {"effective_coordination_number": 4.02, "oxygen_bond_angstrom": 1.851, "share_of_its_oxygens_on_Si": 0.62, "share_of_its_oxygens_on_Hf": 0.12}, "V": {"effective_coordination_number": 3.81, "oxygen_bond_angstrom": 1.716, "share_of_its_oxygens_on_Si": 0.21, "share_of_its_oxygens_on_Hf": 0.58}}, "Si_O_Si_bridges": 41, "oxygens_on_one_Si": 14, "O_O_bonds": 0}, "structure_from_the_learned_potentials": {"cell_angstrom": [10.5, 10.5, 30.0], "elements": "Si Si Si Si O Si O O O O O O O O Si O Si O O O O Si Si O Si O Si Si O Si O Si O O Si O O Si Si O Si O O O Si O Si O O O O O O O O Si O O O Si O O O O O O Si O O O Si O O O O Hf Hf Hf O O Hf O Hf O Hf O O Hf O O Hf Hf O O Hf Hf O O Hf Hf O O O O Hf O O Hf O Hf O O Hf O O O O O O O Hf O O O O Hf Hf O O O O O Hf Hf O O O O O O O O Hf Hf O O O O V O V O O O O O V Nb O O O O O V V O O V O O Nb O", "tags": "1011010101001010100110011001000000101001000111001101111100101101010111101222222221111221111221211111112211122121212122121112112122111222121222221111111111111111111111111111", "positions_angstrom": [[3.061, 2.724, 16.228], [0.029, 0.477, 6.249], [4.256, 1.246, 10.981], [1.377, 1.119, 9.924], [0.359, 4.674, 5.61], [1.975, 3.995, 13.869], [9.82, 3.483, 7.632], [9.425, 3.651, 12.344], [0.684, 6.24, 7.82], [4.905, 0.032, 10.074], [0.181, 1.954, 5.598], [3.672, 9.9, 7.902], [10.155, 7.503, 10.153], [10.15, 7.222, 5.621], [4.437, 3.89, 9.518], [7.643, 7.976, 5.699], [10.315, 6.155, 9.212], [6.54, 6.491, 7.497], [8.519, 3.264, 5.329], [4.702, 0.96, 12.506], [1.34, 8.05, 12.157], [5.299, 6.483, 8.509], [2.772, 0.63, 7.3], [2.217, 4.231, 12.294], [9.339, 2.647, 11.085], [7.267, 3.893, 7.552], [9.726, 9.904, 8.77], [2.074, 4.959, 10.878], [4.418, 3.445, 8.001], [9.18, 8.419, 6.126], [9.658, 9.838, 5.45], [4.358, 3.107, 6.43], [4.987, 6.878, 5.418], [2.139, 1.494, 8.528], [8.866, 6.701, 14.17], [1.559, 10.446, 6.458], [8.069, 1.027, 18.532], [0.732, 6.16, 6.19], [6.57, 6.749, 5.909], [5.206, 7.997, 9.144], [3.713, 6.039, 6.081], [9.44, 8.628, 7.745], [3.912, 6.239, 7.685], [4.886, 2.659, 10.483], [4.211, 9.277, 9.292], [2.873, 6.354, 10.956], [8.556, 4.02, 8.506], [9.779, 0.637, 7.694], [3.221, 3.5, 14.78], [7.562, 7.658, 14.29], [2.232, 6.563, 5.688], [0.271, 2.164, 10.496], [5.344, 5.262, 9.608], [5.553, 9.395, 14.94], [8.422, 3.195, 9.874], [10.298, 7.796, 11.769], [7.074, 5.351, 5.258], [8.817, 5.601, 8.829], [9.519, 6.706, 12.662], [9.993, 3.36, 6.021], [0.574, 5.157, 10.275], [2.622, 1.096, 10.962], [3.708, 4.437, 5.733], [0.528, 10.202, 9.713], [3.584, 1.677, 6.341], [9.519, 9.187, 12.13], [7.146, 3.866, 5.927], [2.87, 4.091, 9.807], [2.901, 8.803, 10.119], [8.34, 9.923, 9.644], [2.779, 7.872, 11.436], [5.812, 2.971, 5.697], [7.634, 0.126, 21.057], [0.676, 6.634, 24.689], [7.68, 6.634, 24.682], [4.179, 0.015, 23.211], [5.928, 2.68, 24.312], [7.679, 0.017, 23.213], [5.928, 4.15, 22.919], [9.431, 6.678, 22.726], [9.428, 2.679, 24.318], [1.344, 2.592, 16.416], [2.452, 9.922, 16.103], [7.824, 3.605, 17.506], [0.705, 4.516, 19.164], [5.93, 6.678, 22.726], [9.429, 4.15, 22.928], [4.074, 4.12, 19.273], [5.786, 10.228, 19.219], [5.951, 5.154, 19.246], [0.975, 6.501, 16.079], [7.679, 5.265, 23.208], [7.675, 3.827, 24.739], [0.671, 5.515, 21.048], [0.679, 5.267, 23.214], [7.869, 4.176, 19.468], [4.32, 2.756, 20.787], [9.322, 5.576, 19.156], [9.293, 1.299, 20.48], [2.591, 1.499, 20.641], [2.576, 5.685, 19.144], [8.431, 5.166, 14.479], [2.425, 1.43, 22.729], [2.428, 9.403, 22.928], [7.642, 9.512, 18.917], [0.716, 0.705, 21.008], [5.733, 2.503, 18.759], [0.677, 0.017, 23.214], [5.93, 1.427, 22.728], [5.915, 6.637, 20.609], [2.425, 6.681, 22.73], [7.568, 2.656, 20.756], [4.179, 5.266, 23.21], [6.989, 3.103, 13.513], [4.18, 6.632, 24.684], [6.557, 9.55, 12.251], [9.428, 9.402, 22.922], [4.179, 3.825, 24.737], [4.184, 0.201, 21.167], [5.929, 9.399, 22.922], [5.896, 1.406, 20.572], [0.562, 7.997, 20.643], [7.713, 5.506, 21.151], [0.678, 1.384, 24.689], [9.601, 9.832, 19.453], [9.426, 6.857, 20.657], [2.428, 2.679, 24.314], [4.05, 9.225, 17.433], [7.677, 9.076, 24.739], [0.675, 9.077, 24.74], [2.398, 8.784, 19.49], [4.509, 7.974, 20.118], [2.522, 7.018, 20.586], [2.427, 7.929, 24.316], [4.179, 9.074, 24.738], [0.679, 3.827, 24.742], [1.156, 10.134, 17.72], [7.679, 1.384, 24.688], [2.125, 3.16, 19.649], [4.178, 1.383, 24.683], [2.429, 4.152, 22.925], [9.428, 1.43, 22.732], [5.929, 7.928, 24.312], [9.428, 7.928, 24.312], [8.477, 1.407, 11.74], [0.645, 0.261, 15.211], [6.516, 1.523, 16.157], [4.16, 5.576, 21.117], [4.038, 9.62, 19.024], [1.041, 2.602, 13.794], [0.349, 1.892, 15.2], [2.251, 7.964, 15.962], [1.305, 5.288, 14.512], [9.16, 2.363, 15.036], [5.776, 6.93, 16.211], [7.491, 8.804, 17.081], [6.608, 8.165, 15.707], [8.054, 10.121, 11.497], [9.869, 7.242, 15.271], [7.627, 7.836, 20.082], [0.214, 7.714, 17.99], [3.668, 3.635, 17.389], [3.002, 9.975, 14.11], [8.452, 3.541, 13.855], [6.995, 2.102, 17.554], [9.796, 3.049, 19.603], [3.229, 0.62, 18.918], [0.625, 9.03, 18.881], [3.475, 1.19, 16.15], [0.719, 5.009, 17.307], [4.615, 9.757, 13.372], [4.051, 8.239, 12.37]]}, "structure_after_r2SCAN": {"cell_angstrom": [10.5, 10.5, 30.0], "elements": "Si Si Si Si O Si O O O O O O O O Si O Si O O O O Si Si O Si O Si Si O Si O Si O O Si O O Si Si O Si O O O Si O Si O O O O O O O O Si O O O Si O O O O O O Si O O O Si O O O O Hf Hf Hf O O Hf O Hf O Hf O O Hf O O Hf Hf O O Hf Hf O O Hf Hf O O O O Hf O O Hf O Hf O O Hf O O O O O O O Hf O O O O Hf Hf O O O O O Hf Hf O O O O O O O O Hf Hf O O O O V O V O O O O O V Nb O O O O O V V O O V O O Nb O", "tags": "1011010101001010100110011001000000101001000111001101111100101101010111101222222221111221111221211111112211122121212122121112112122111222121222221111111111111111111111111111", "positions_angstrom": [[3.153, 2.773, 16.268], [0.029, 0.477, 6.249], [4.265, 1.241, 10.986], [1.381, 1.116, 9.927], [0.359, 4.674, 5.61], [2.038, 4.043, 13.914], [9.82, 3.483, 7.632], [9.442, 3.642, 12.361], [0.684, 6.24, 7.82], [4.906, 0.029, 10.073], [0.181, 1.954, 5.598], [3.672, 9.9, 7.902], [10.163, 7.493, 10.157], [10.15, 7.222, 5.621], [4.444, 3.887, 9.521], [7.643, 7.976, 5.699], [10.323, 6.145, 9.219], [6.54, 6.491, 7.497], [8.519, 3.264, 5.329], [4.709, 0.971, 12.509], [1.348, 8.045, 12.159], [5.299, 6.483, 8.509], [2.772, 0.63, 7.3], [2.246, 4.269, 12.326], [9.343, 2.645, 11.098], [7.267, 3.893, 7.552], [9.726, 9.904, 8.77], [2.092, 4.968, 10.898], [4.418, 3.445, 8.001], [9.18, 8.419, 6.126], [9.658, 9.838, 5.45], [4.358, 3.107, 6.43], [4.987, 6.878, 5.418], [2.139, 1.494, 8.528], [8.904, 6.716, 14.201], [1.559, 10.446, 6.458], [8.095, 1.053, 18.569], [0.732, 6.16, 6.19], [6.57, 6.749, 5.909], [5.204, 7.998, 9.14], [3.713, 6.039, 6.081], [9.44, 8.628, 7.745], [3.912, 6.239, 7.685], [4.897, 2.649, 10.472], [4.209, 9.277, 9.295], [2.888, 6.366, 10.948], [8.556, 4.02, 8.506], [9.779, 0.637, 7.694], [3.295, 3.539, 14.809], [7.595, 7.659, 14.354], [2.232, 6.563, 5.688], [0.275, 2.159, 10.502], [5.356, 5.257, 9.601], [5.605, 9.436, 14.95], [8.435, 3.198, 9.878], [10.304, 7.8, 11.774], [7.074, 5.351, 5.258], [8.817, 5.601, 8.829], [9.528, 6.722, 12.679], [9.993, 3.36, 6.021], [0.591, 5.148, 10.275], [2.629, 1.091, 10.961], [3.708, 4.437, 5.733], [0.536, 10.198, 9.701], [3.584, 1.677, 6.341], [9.533, 9.198, 12.105], [7.146, 3.866, 5.927], [2.883, 4.09, 9.829], [2.897, 8.804, 10.117], [8.338, 9.931, 9.634], [2.79, 7.881, 11.443], [5.812, 2.971, 5.697], [7.695, 0.152, 21.104], [0.737, 6.659, 24.751], [7.74, 6.659, 24.744], [4.24, 0.04, 23.273], [5.989, 2.705, 24.374], [7.74, 0.042, 23.275], [5.989, 4.175, 22.981], [9.492, 6.704, 22.788], [9.489, 2.704, 24.38], [1.43, 2.66, 16.465], [2.525, 9.966, 16.198], [7.845, 3.647, 17.557], [0.763, 4.545, 19.213], [5.991, 6.703, 22.788], [9.49, 4.176, 22.99], [4.132, 4.142, 19.342], [5.839, 10.239, 19.286], [6.01, 5.182, 19.311], [1.036, 6.548, 16.132], [7.74, 5.29, 23.271], [7.736, 3.852, 24.801], [0.731, 5.542, 21.101], [0.74, 5.292, 23.276], [7.928, 4.198, 19.532], [4.368, 2.781, 20.859], [9.38, 5.598, 19.225], [9.352, 1.327, 20.536], [2.644, 1.53, 20.703], [2.632, 5.713, 19.199], [8.48, 5.173, 14.5], [2.486, 1.456, 22.791], [2.488, 9.428, 22.99], [7.685, 9.532, 18.981], [0.773, 0.732, 21.052], [5.773, 2.516, 18.829], [0.738, 0.042, 23.276], [5.991, 1.452, 22.791], [5.969, 6.658, 20.679], [2.486, 6.706, 22.793], [7.627, 2.682, 20.817], [4.24, 5.291, 23.272], [7.032, 3.106, 13.59], [4.241, 6.657, 24.746], [6.559, 9.54, 12.239], [9.488, 9.427, 22.985], [4.24, 3.85, 24.799], [4.238, 0.224, 21.222], [5.99, 9.424, 22.984], [5.95, 1.426, 20.637], [0.603, 8.025, 20.668], [7.768, 5.53, 21.208], [0.739, 1.41, 24.751], [9.65, 9.862, 19.481], [9.474, 6.877, 20.725], [2.489, 2.704, 24.376], [4.142, 9.26, 17.495], [7.738, 9.101, 24.801], [0.736, 9.102, 24.802], [2.45, 8.779, 19.504], [4.56, 7.995, 20.191], [2.575, 7.036, 20.641], [2.488, 7.955, 24.378], [4.24, 9.099, 24.8], [0.74, 3.852, 24.804], [1.204, 10.18, 17.77], [7.74, 1.409, 24.75], [2.184, 3.176, 19.684], [4.239, 1.408, 24.745], [2.49, 4.177, 22.987], [9.489, 1.455, 22.794], [5.99, 7.953, 24.374], [9.488, 7.953, 24.374], [8.483, 1.406, 11.744], [0.715, 0.325, 15.272], [6.534, 1.594, 16.197], [4.216, 5.594, 21.171], [4.087, 9.638, 19.096], [1.087, 2.665, 13.869], [0.412, 1.947, 15.282], [2.309, 8.02, 16.027], [1.39, 5.346, 14.556], [9.208, 2.385, 15.093], [5.731, 6.971, 16.206], [7.469, 8.797, 17.148], [6.614, 8.189, 15.747], [8.052, 10.12, 11.491], [9.931, 7.25, 15.282], [7.678, 7.861, 20.139], [0.242, 7.756, 18.004], [3.751, 3.683, 17.432], [3.034, 9.999, 14.167], [8.504, 3.541, 13.903], [7.027, 2.142, 17.605], [9.848, 3.063, 19.635], [3.288, 0.646, 18.978], [0.668, 9.046, 18.923], [3.547, 1.233, 16.191], [0.776, 5.059, 17.358], [4.624, 9.776, 13.403], [4.048, 8.271, 12.377]]}, "run_times": ["melt and quench of 2 cells with the learned potential PET-MAD, 64 runs (172 atoms): 3,737 to 7,446 s each on 4 vCPUs (AMD EPYC, Intel Xeon).", "r²SCAN relaxation, 128 runs (172 atoms): 113 to 1,363 s each on 16 vCPUs (AMD EPYC, Intel Xeon).", "HSE06 single point, 4 runs (172 atoms): 660 to 1,230 s each on 16 vCPUs (AMD EPYC, Intel Xeon)."]}